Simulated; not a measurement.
{"formula": "C13H16ClCuN3O3", "space_group": "P-1", "property": "effective masses", "method": {"name": "r²SCAN+rVV10 without spin–orbit coupling or phonons, as the bare bands' conductivity masses, averaged over each edge's carriers at 300 K", "program": "The DFT code and BoltzTraP2 26.3.1"}, "notes": ["A carrier's mass is the harmonic mean over directions.", "The distance to the next band is the least at one k-point, among the states within 0.1 eV of the edge.", "The moments are held in their order, which a real crystal may have lost at 300 K. Another order, even of nearly the same energy, can halve or double a heavy mass.", "Values are capped at 50 mₑ. A heavier mass is only rough, and the interpolation's noise can make it far too light.", "Coordinates of k are in the reciprocal axes of the conventional cell.", "The remaining notes are on the crystal's structure and ground state.", "r²SCAN binds monovalent Cu in oxides too weakly against divalent Cu and the metal, by about 0.1 eV for each Cu atom in our test against measurement. So it makes Cu₂O unstable against CuO and Cu, though the real one is stable. r²SCAN binds monovalent Cu in halides too weakly against divalent Cu and the metal, by 0.3 to 0.5 eV for each Cu atom in our tests against measurement. So it makes the real CuCl, CuBr and CuI unstable, and halides with less Cu too stable.", "Without a U, the gap in r²SCAN+rVV10 of a compound with moments on an open d shell can be several times too narrow.", "r²SCAN+rVV10 can choose the wrong magnetic order, or give one to a crystal that really has none."], "caution": "Some of these results are doubtful; see the notes after them.", "structure": {"cell": {"a": 7.109, "b": 8.771, "c": 11.415, "alpha": 101.65, "beta": 99.15, "gamma": 94.7}, "sites": [["N", "2i", 0.1856, 0.1558, 0.4913], ["N", "2i", 0.1955, 0.8543, 0.3349], ["N", "2i", 0.3073, 0.9319, 0.5473], ["H", "2i", 0.0839, 0.3568, 0.4538], ["H", "2i", 0.103, 0.7721, 0.1505], ["H", "2i", 0.144, 0.6036, 0.9301], ["H", "2i", 0.1613, 0.1794, 0.9594], ["H", "2i", 0.164, 0.5092, 0.6684], ["H", "2i", 0.1949, 0.5047, 0.1464], ["H", "2i", 0.2005, 0.9017, 0.0245], ["H", "2i", 0.2871, 0.2494, 0.0837], ["H", "2i", 0.3146, 0.3725, 0.8287], ["H", "2i", 0.3368, 0.633, 0.8522], ["H", "2i", 0.3393, 0.4406, 0.3424], ["H", "2i", 0.381, 0.6656, 1.0115], ["H", "2i", 0.3797, 0.9157, 0.9374], ["H", "2i", 0.3806, 0.8945, 0.6196], ["H", "2i", 0.3834, 0.0992, 0.7646], ["H", "2i", 0.3877, 0.6507, 0.534], ["Cu", "2i", 0.122, 0.0608, 0.3181], ["C", "2i", 0.1037, 0.8751, 0.8379], ["C", "2i", 0.1513, 0.3062, 0.5265], ["C", "2i", 0.1686, 0.74, 0.2327], ["C", "2i", 0.1966, 0.3894, 0.645], ["C", "2i", 0.2187, 0.5916, 0.2311], ["C", "2i", 0.2452, 0.8468, 0.9402], ["C", "2i", 0.268, 0.0839, 0.5762], ["C", "2i", 0.2774, 0.6766, 0.9331], ["C", "2i", 0.274, 0.8213, 0.4404], ["C", "2i", 0.2806, 0.3141, 0.7334], ["C", "2i", 0.2991, 0.557, 0.3411], ["C", "2i", 0.3171, 0.1616, 0.6992], ["C", "2i", 0.3262, 0.6713, 0.4462], ["O", "2i", 0.0347, 0.0066, 0.8489], ["O", "2i", 0.0492, 0.7784, 0.7372], ["O", "2i", 0.2218, 0.2788, 0.0114], ["Cl", "2i", 0.412, 0.1636, 0.2475]], "relaxed_in": "r²SCAN+rVV10", "starting_structure": "a measured one from the Crystallography Open Database"}, "values": {"electron_mass_mₑ": "over 50", "electron_masses_by_direction_mₑ": {"at 5° from b": "over 50", "at 16° from the normal to the ab plane": "over 50", "at 18° from a": "over 50"}, "electron_density_of_states_mass_mₑ": 22, "effective_density_of_conduction_states_at_300_K_per_cm3": 2.6e+21, "conduction_bottom_at": "zone-boundary point k = (0, 0, 0.5)", "distance_to_the_next_conduction_band_of_its_spin_eV": 1.51, "hole_mass_mₑ": 19, "hole_masses_by_direction_mₑ": {"at 10° from b": 9.2, "at 8° from a": 24, "at 6° from the normal to the ab plane": "over 50"}, "hole_density_of_states_mass_mₑ": 7.8, "effective_density_of_valence_states_at_300_K_per_cm3": 5.5e+20, "valence_top_at": "zone-boundary point k = (0.5, 0.5, −0.5)", "distance_to_the_next_valence_band_of_its_spin_eV": 0.12}, "ground_state": {"method": "r²SCAN+rVV10", "program": "dft", "energy_above_hull_meV_per_atom": 172, "magnetic_order": "antiferromagnetic", "kind_of_order_is_decided_in_this_method": false}, "notes_on_the_results": {"notes": ["The conduction band comes within 0.02 eV of its bottom at the zone-boundary point k = (0.5, 0.5, −0.5) too.", "Electrons, whose edge lies at the zone-boundary point k = (0, 0, 0.5): 3200 mₑ at 5° from b, 8500 at 16° from the normal to the ab plane and 30000 at 18° from a, with a harmonic mean of 6500. Their band comes within 0.02 eV of that edge at the zone-boundary point k = (0.5, 0.5, −0.5), where the gap counts as direct. Their density-of-states mass, with all bands and valleys, is 22.2 mₑ. At the edge's own wavevector, the next band of its spin lies 1.56 eV higher. Among the states within 0.1 eV of the edge, that vertical distance falls to about 1.51 eV.", "Holes, whose edge lies at the zone-boundary point k = (0.5, 0.5, −0.5): 9.20 mₑ at 10° from b, 24.5 at 8° from a and 86 at 6° from the normal to the ab plane, with a harmonic mean of 18.6. Their density-of-states mass, with all bands and valleys, is 7.83 mₑ. At the edge's own wavevector, the next band of its spin lies 0.23 eV lower. Among the states within 0.1 eV of the edge, that vertical distance falls to about 0.12 eV.", "The gap of these bands, 1.55 eV, is well under HSE06's, 3.12, but HSE06 can overstate the gaps of such compounds, so either may be the nearer.", "The remaining notes are on the crystal's structure and ground state.", "Its volume ends 8% smaller than in the measured structure from which it began. The calculation leaves out thermal and zero-point expansion.", "The magnetic order is undecided, since the lowest states are too close to rank with confidence.", "The gap depends on the order: in r²SCAN+rVV10 and on the same k-points, another state, with a net moment of 1.0 μB per formula unit, has a gap that is 0.08 eV narrower."], "on_the_method": {"known_error": "We have no test on magnets or on crystals of molecules or on bands as narrow as its electrons' and holes', whose masses depend strongly on the functional, and whose real carriers often hop as small polarons."}}, "run_times": {"this_property": ["r²SCAN+rVV10 single point with band energies, 4 runs (74 atoms, 72 k-points, spin-polarised): from 2.6 min (bands at 43 k-points) to 4.2 min (bands at 320 k-points) on 16 vCPUs (AMD EPYC), summing to 14 min.", "BoltzTraP2, band interpolation and Boltzmann transport (74 atoms, 10 bands, 106 irreducible k-points): 3 s on 4 vCPUs (AMD EPYC).", "Together these used 3.8 vCPU-hours."]}}